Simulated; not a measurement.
{"what": "Modifying a surface, as before an etch: added F, on bare HfN(100)", "coverage": "4 F atoms in the cell, which is 4.9 per nm², or 1/2 for each (1×1) cell of the unreconstructed face", "series": "The coverage changes, through 1, 2, 4, 6, 8, 12, 16 and 24 in the cell.", "method": "Plane-wave PAW DFT in our DFT code, with a smooth cutoff centred on 570 eV, a shifted 4×4 mesh, a dipole correction, and Gaussian smearing of 0.2 eV, extrapolated to zero. Slabs and gases were relaxed in r²SCAN+rVV10. RPBE and rev-vdW-DF2 are single points on the r²SCAN+rVV10 structures and lattice, and of those only rev-vdW-DF2 has dispersion. The cell keeps the untreated lattice, so a modified layer can be strained. Energies have no zero-point, thermal or spin–orbit terms, and none is a barrier. Each slab's energy had a search for lower electronic states, spin-polarised ones included. Each gas is the lowest of a few shapes, in each functional's own lowest spin, which needn't be the measured ground state.", "starting_surface": "Hf₃₂N₃₂, over 81.5 Å². The slab was cut from the bulk crystal, with 4 atomic layers. The lowest 2 are held at the bulk's places.", "search": "Basin hopping with short anneals, on the learned potentials PET-MAD-XS and PET-MAD-S (1.6), which have no spin, tried 7,373 structures, with the added atoms on the surface, in its bonds and beneath it. The lowest structures with other added elements were also tried here, first on a learned potential. The surface's own atoms could move, but none was added or lost. A structure didn't count if a molecule had come off, if two like added atoms had bonded, if one lay among the held atoms, or if it stood over 6 Å above the starting top. DFT calculated 16 of them and relaxed 2, with PET-MAD-S choosing the optimiser's steps. DFT ranked them without spin, apart from the few that had a search for lower states, and then tried 1 of the others again with spin. The lowest in this cell needn't be the real surface's form, nor one that it can reach.", "known_errors": "This surface's values haven't been checked against measurements. On elemental metals, r²SCAN+rVV10 overbound 14 measured adatoms by a mean 12% of their bonds (0.41 eV), and RPBE erred by 5%. Against nine measured enthalpies of reactions among main-group gases, the bare electronic energies were off by a mean 2% (0.16 eV) in r²SCAN+rVV10, 8% in RPBE, 5% in rev-vdW-DF2 and 2% in HSE06. Against four of tungsten's fluorides, which also lack spin–orbit coupling, r²SCAN+rVV10 overbound by a mean 7% (0.9 eV). Removal energies haven't been checked against measurements, and aren't etch rates. They can jump by several eV between coverages, with how well the hole heals. Of about 1,600 whose remaining atoms another calculation also reached, a fifth were over 10% lower with the rest in its lowest known form. RPBE's removal energies can be far below the others'. In one test each on Si, TiN and HfO₂, relaxing the slabs in RPBE at its own volume raised them by 1, 5 and 19% (up to 0.65 eV), which closed under a fifth of that difference. A second search, twice as hard and from another seed, ended over 0.05 eV a cell above or below the first in 3 of 78 plain overlayers, and in 33 of 76 rebuilt layers. Those 33 differed by a median 3% of the mean reaction energy (0.04 eV), and four by over 10%. On the same structures and one k-point, VASP differed from our DFT code by a mean 0.7% in both 173 reaction energies (0.01 eV) and 100 removal energies (0.03 eV).", "doubts": ["Some of these results are doubtful; see the notes after them."], "lowest_structure_in_r²SCAN+rVV10": "The added atoms lie on the surface, and break none of its back bonds.", "reaction_energies_eV (negative is downhill)": [{"reaction": "1/2 F₂(g) → F(surface)", "mean_from_the_starting_surface": {"r²SCAN+rVV10": -5.5, "RPBE": -4.92, "rev-vdW-DF2": -5.1}, "methods_on_its_sign": "they agree", "mean_from_2_to_4_in_the_cell": {"r²SCAN+rVV10": -5.44, "RPBE": -4.86, "rev-vdW-DF2": -5.05}}, {"reaction": "F(g) → F(surface)", "mean_from_the_starting_surface": {"r²SCAN+rVV10": -6.36, "RPBE": -5.9, "rev-vdW-DF2": -6.28}, "methods_on_its_sign": "they agree"}, {"reaction": "HF(g) → F(surface) + 1/2 H₂(g)", "mean_from_the_starting_surface": {"r²SCAN+rVV10": -2.68, "RPBE": -2.23, "rev-vdW-DF2": -2.39}, "methods_on_its_sign": "they agree"}], "taking_off_an_atom": {"about": "The energy to take one atom of the surface into the gas, alone or with ligands from within 5 Å. PET-MAD-S ranked up to 12 unlike atoms that have enough within that reach, mostly with only their own and the nearest others, and DFT relaxed what the easiest of those left behind. That had no further search, so each value is an upper bound on its reaction's energy in this cell. A lone atom was taken from a modified site. Bonds and moves are net changes, since a like atom can drop into the hole. Only these products were tried.", "from_this_surface": [{"leaves_as": "HfF(g)", "its_unpaired_electrons_in_r²SCAN+rVV10": 1, "energy_eV": {"r²SCAN+rVV10": 7.83, "RPBE": 6.34, "rev-vdW-DF2": 7.57}, "methods_on_the_sign": "they agree", "bonds_cut": {"Hf–N": 5, "Hf–F": 1}, "its_ligands": "It had none of its 1 ligand, and took 1 from other atoms.", "atoms_tried": 2, "largest_move_of_the_rest_Å": 0.3, "doubts": ["Some of these results are doubtful; see the notes after them."], "notes_on_the_results": {"doubts": ["It's magnetic in r²SCAN+rVV10 (0.9 μB over all atoms) but hardly or not at all in RPBE, so that may be r²SCAN's known excess of magnetism."]}}, {"leaves_as": "HfF₄(g)", "its_unpaired_electrons_in_r²SCAN+rVV10": 0, "energy_eV": {"r²SCAN+rVV10": 6.12, "RPBE": 4.19, "rev-vdW-DF2": 5.41}, "methods_on_the_sign": "they agree", "bonds_cut": {"Hf–N": 5, "Hf–F": 4}, "its_ligands": "It had none of its 4 ligands, and took 4 from other atoms.", "atoms_tried": 1, "largest_move_of_the_rest_Å": 0.31}], "from_the_starting_surface": [{"leaves_as": "Hf(g)", "its_unpaired_electrons_in_r²SCAN+rVV10": 2, "energy_eV": {"r²SCAN+rVV10": 8.68, "RPBE": 7.59, "rev-vdW-DF2": 8.72}, "methods_on_the_sign": "they agree", "bonds_cut": {"Hf–N": 5}, "atoms_tried": 1, "largest_move_of_the_rest_Å": 0.16}]}, "the_modified_layer": {"about": "All in r²SCAN+rVV10, as means over each group. For the surface's own atoms, two numbers are the values before and after the modification. Bonds are judged by distance. A back bond joins two of the starting surface's atoms, other than H and terminal groups, and counts as broken once it's 25% longer or another atom has gone into it. ICOHP (more negative for a stronger covalent bond, and not a bond energy) and the bond order ICOBI come from our DFT code's own, still provisional projection, and compare only between bonds of the same elements. Bader's charges are left out where their basins are in doubt. Löwdin's depend on the projection, and show only trends.", "added_atoms": [{"atoms": "4 F, bonded to 1 Hf", "height_over_those_Å": 1.91, "Bader_charge_e": -0.72, "Löwdin_charge_e": -0.43, "F–Hf": {"length_Å": 1.909, "ICOHP_eV": -7.31, "ICOBI": 0.85}}], "lowest_and_highest_added_atom_over_the_starting_top_Å": [2.05, 2.05], "mean_distance_to_the_nearest_like_added_atom_Å": {"F": 4.51}, "the_surface's_atoms": [{"atoms": "4 Hf, bonded to 1 F of the added atoms", "rise_Å": 0.3, "Bader_charge_e": [2.04, 2.4], "change_of_Löwdin_charge_e": 0.33, "back_bonds_an_atom": {"before": 5.0, "kept": 5.0}, "kept_back_bonds": {"to": "N", "length_Å": [2.238, 2.292], "ICOHP_eV": [-4.08, -3.6], "ICOBI": [0.585, 0.491]}}], "broken_back_bonds_in_the_cell": 0, "the_cell's_net_and_summed_absolute_moments_μB": {"after": [0.85, 0.9], "note": "0.9 of that last sum lies on the held atoms at the slab's back, and not in the modified layer."}}, "levels_eV": {"work_function_before_and_after": {"r²SCAN+rVV10": [2.45, 5.07], "RPBE": [2.22, 4.9], "rev-vdW-DF2": [2.84, 5.32]}, "its_change": {"r²SCAN+rVV10": 2.62, "RPBE": 2.68, "rev-vdW-DF2": 2.48}}, "other_structures": {"others_that_r²SCAN+rVV10_relaxed_to_within_0.01_to_0.2_eV_a_cell": 0, "some_with_other_sites_or_bonds (which needn't be the next lowest)": [{"r²SCAN+rVV10_energy_above_this_one_eV_a_cell": 1.37, "added_atoms": "3 F bonded to 2 Hf; 1 F bonded to 1 Hf. Broken bonds of the surface's own: 0."}]}, "structure": {"about": "Relaxed in r²SCAN+rVV10, in Cartesian Å, and without its 32 deepest atoms.", "cell": [[9.03, 0.0, 0.0], [0.0, 9.03, 0.0], [0.0, 0.0, 26.0]], "added": ["F 4.51 9.03 10.89", "F 9.03 4.51 10.89", "F 9.03 0.00 10.89", "F 4.52 4.52 10.89"], "others": ["Hf 0.00 4.51 8.98", "Hf 0.00 0.00 8.98", "Hf 4.51 0.00 8.98", "Hf 4.52 4.52 8.98", "N 4.51 6.77 8.75", "N 6.77 4.51 8.75", "N 6.77 0.00 8.75", "N 2.26 0.00 8.75", "N 0.00 6.77 8.75", "N 0.00 2.26 8.75", "N 2.26 4.51 8.75", "N 4.51 2.26 8.75", "Hf 2.26 6.77 8.68", "Hf 2.26 2.26 8.68", "Hf 6.77 6.77 8.68", "Hf 6.77 2.26 8.68", "N 0.00 4.51 6.60", "N 0.00 0.00 6.60", "N 4.52 4.51 6.60", "N 4.52 0.00 6.60", "N 2.26 6.77 6.57", "N 2.26 2.26 6.57", "N 6.77 6.77 6.57", "N 6.77 2.26 6.57", "Hf 6.77 4.52 6.49", "Hf 0.00 6.77 6.49", "Hf 6.77 0.00 6.49", "Hf 0.00 2.26 6.49", "Hf 4.51 6.77 6.49", "Hf 2.26 0.00 6.49", "Hf 2.26 4.52 6.49", "Hf 4.51 2.26 6.49"]}, "notes_on_the_results": {"doubts": ["It's magnetic in r²SCAN+rVV10 (0.9 μB over all atoms) but hardly or not at all in RPBE, so that may be r²SCAN's known excess of magnetism."]}, "run_times": ["r²SCAN+rVV10 relaxation of the starting surface in our DFT code, with other functionals' single points (64 atoms): 7,246 s on 16 vCPUs (Intel Xeon).", "r²SCAN+rVV10 relaxations of a gas in our DFT code, with other functionals' single points, 7 runs (1 to 5 atoms): 29 to 2,175 s each on 8 vCPUs (AMD EPYC, AMD EPYC 9755, Intel Xeon).", "relaxations with the treatment undone, on the learned potential PET-MAD-S (1.6): 21 s on 32 vCPUs (AMD EPYC 9755).", "r²SCAN+rVV10 relaxations of the surfaces that products leave behind, in our DFT code, with other functionals' single points, 3 runs (63 to 66 atoms): 1,274 to 4,749 s each on 32 vCPUs (AMD EPYC, AMD EPYC 9755).", "basin hopping on the learned potentials PET-MAD-XS and PET-MAD-S (1.6), 2 runs (68 atoms): 584 to 598 s each on 16 vCPUs (AMD EPYC, Intel Xeon).", "r²SCAN+rVV10 relaxations of a coverage's candidates in our DFT code, with other functionals' single points, 2 runs (68 atoms): 2,380 to 4,374 s each on 32 vCPUs (AMD EPYC).", "relaxations with a learned potential, and not DFT, 3 runs (68 atoms): 1 s each on one shared H100."]}